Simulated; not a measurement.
{"formula": "RbAgPu2Cl8", "space_group": "P2/m", "property": "refractive index and optical absorption", "method": {"name": "r²SCAN+rVV10 by independent particles, moved to HSE06's gap, without excitons, local fields, phonons or spin–orbit coupling", "program": "dft", "known_error": "We have no test on magnets, and in our tests on 54 other crystals with direct gaps over 1.2 eV, it missed the refractive index measured below the gap by 3% on average."}, "notes": ["Spin–orbit coupling, which is left out, splits a partly filled f shell, and may change the gap and this spectrum markedly.", "The onsets share the error of HSE06's gap. We have no test on such magnets, and in our tests on four magnetic dioxides of actinides HSE06 missed the measured gap by 0.3 eV on average.", "Coordinates of k are in the reciprocal axes of the conventional cell.", "The remaining notes are on the crystal's structure and ground state.", "A partly filled 5f shell has several states in r²SCAN, and a calculation can end in one that is up to 0.1 eV per atom above the lowest, with another gap and another ranking of the magnetic orders.", "r²SCAN puts the filled 5f levels of plutonium too high and the empty ones too low, so the real gap may be much wider than r²SCAN's, as it was by 1.5 to 2 eV in our tests of three dioxides.", "With spin–orbit coupling a gap in r²SCAN+rVV10 is usually too narrow, so it needn't be nearer the real one than the gap without.", "r²SCAN+rVV10 can choose the wrong magnetic order, or give one to a crystal that really has none."], "caution": "Some of these results are doubtful; see the notes after them.", "structure": {"cell": {"a": 6.715, "b": 8.653, "c": 6.223, "beta": 95.37}, "sites": [["Rb", "1a", 0, 0, 0], ["Ag", "1b", 0, 0.5, 0], ["Pu", "2l", 0.5, 0.2588, 0.5], ["Cl", "2m", 0.2744, 0, 0.599], ["Cl", "2n", 0.2702, 0.5, 0.6295], ["Cl", "4o", 0.2688, 0.2836, 0.1297]], "relaxed_in": "r²SCAN+rVV10", "starting_structure": "a calculated one from the Alexandria database"}, "values": {"refractive_index_at_long_wavelengths": 1.73, "electronic_permittivity": 2.98, "refractive_index_at_589_nm": 1.75, "refractive_index_at_589_nm_by_polarisation": {"at 41° from a": 1.69, "along b": 1.77, "at 47° from c": 1.8}, "birefringence_at_long_wavelengths": 0.095, "birefringence_at_589_nm": 0.106, "abbe_number": 40, "onset_of_direct_absorption_at_1_per_μm_eV": 3.89, "onset_above_band_gap_eV": 0.47, "onset_of_direct_absorption_at_10_per_μm_eV": 5.87, "direct_absorption_at_589_nm_per_μm": 0, "efficiency_of_an_ideal_solar_cell_0.5_μm_thick_by_direct_absorption_percent": 0.3}, "ground_state": {"method": "r²SCAN+rVV10", "program": "dft", "energy_above_hull_meV_per_atom": 99, "magnetic_order": "antiferromagnetic"}, "notes_on_the_results": {"notes": ["Every transition is moved up by 2.37 eV, which makes the least direct gap 3.46 eV, as in HSE06. The band gap in HSE06 is 3.42 eV, and without phonons nothing is absorbed between the two.", "The transition across r²SCAN+rVV10's least direct gap, at the zone-boundary point k = (0.5, 0, 0), is forbidden or nearly so: its Kane energy 2|p|²/m is under 0.01 eV. No transition at that point up to 3.0 eV higher has a mean Kane energy of 1 eV.", "Direct absorption that is under 1 per μm, but can still matter in a thick piece, begins at the least direct gap of 3.46 eV.", "Some polarisation reaches 1 per μm at 3.67 eV, and each has done so by 5.05 eV. But they don't all reach it at once until 5.31 eV.", "Up to 10 eV, the mean ε₂, smoothed by 0.1 eV, has peaks of 0.38 at 4.6 eV, 2.3 at 6.5 eV, 3.1 at 9.0 eV and 3.2 at 9.8 eV.", "The mean indices, the absorption, its onsets and the efficiency are from n and k averaged over the three principal polarisations, whose permittivities are the eigenvalues of the complex tensor. The electronic permittivity is the mean of those eigenvalues in the static limit, and so needn't be the mean index squared.", "The shift exceeds the gap that it corrects, so the strength of the absorption near the edge is uncertain. Where that absorption is strong, the index is uncertain too, even at long wavelengths. In a magnet one shift for all transitions is crude, and those within an ion's own shell, which colour many such crystals, are missing. With Pu, spin–orbit coupling could lower the edge by anything from almost nothing to about 1.2 eV, and no value from this spectrum is corrected for that. If p, d or f levels of Pu form a band edge, spin–orbit coupling mixes them, which can brighten a weak or forbidden transition, though not one that parity forbids, and can shrink the spread between polarisations. r²SCAN+rVV10 misplaces the f levels of Pu, so the transitions from or to them are unreliable.", "The remaining notes are on the crystal's structure and ground state.", "The ground state's moments on plutonium are the spins alone, without the orbital moments that spin–orbit coupling brings. The real moments on plutonium, and their order, may be quite different, or they may vanish."]}, "run_times": {"this_property": ["HSE06 single point with band energies, 2 runs (12 atoms, 24 k-points, bands at 4 k-points, spin-polarised): 5.1 to 5.8 min each on 16 vCPUs (Intel Xeon).", "PBEsol+U single point, 2 runs (12 atoms, 8 k-points, spin-polarised): 26 to 33 s each on 4 vCPUs (Intel Xeon).", "PBEsol+U search for the lowest filling of the orbitals (12 atoms, 8 k-points, spin-polarised, light settings): 56 s on 4 vCPUs (Intel Xeon).", "r²SCAN+rVV10 single point with independent-particle optics, 2 runs (12 atoms, 108 k-points, spin-polarised): 2.0 min (1 k-point for the optics, 44 empty bands) and 23 min (88 empty bands, k·p interpolation between the k-points) on 16 vCPUs (Intel Xeon).", "Together these used 9.8 vCPU-hours."]}}